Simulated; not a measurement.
{"title": "Selective deposition: the packing of a layer of pyridine on amorphous Ta₂O₅ with 4.7 OH per nm²", "series": [{"series": "Selective deposition: a layer of pyridine on each surface", "what_changes": "the surface"}, {"series": "Selective deposition: a layer of each inhibitor on amorphous Ta₂O₅ with 4.7 OH per nm²", "what_changes": "the inhibitor"}], "layer": "a layer of whole pyridine molecules", "equation": "pyridine → pyridine*", "notation": "A star marks what is bound to the surface.", "method": {"slab": "The slab was cut from a glass that the learned potential PET-MAD-S 1.6 quenched from the melt, and that r²SCAN+rVV10 relaxed to zero stress. Its lower part is held, and carries three split water molecules. That potential placed the water, and annealed the slab, and r²SCAN+rVV10 then chose among several forms. For this record DFT relaxed all but the 49 held atoms of the slab's 102 (Ta₂₄H₁₂O₆₆), in a periodic cell of 11.13 by 11.42 Å at 92° (1.27 nm²) that is 30 Å high.", "dft": "Plane-wave PAW DFT, with a cutoff of 540 eV (around which the plane waves fade out), the Γ point alone, Gaussian smearing of 0.01 eV and a dipole correction. Each gas is one molecule in a box, at the same cutoff. Structures were converged on r²SCAN+rVV10's own forces, nearly always to 0.04 eV/Å, and to 0.1 unless a doubt says otherwise, by our optimiser, in which a learned potential only chooses the next point. Each energy is then a single point with a search for lower electronic states, magnetic ones included. The values in HSE06-D3(BJ), optB88-vdW, rev-vdW-DF2 and ωB97M-V are such single points on r²SCAN+rVV10's structures, and not those methods' own minima or saddles.", "form": "Its form is the adsorbed molecule's, with no further reaction.", "search": "Molecules were added one at a time, from 309 starts in all, which the potential PET-MAD (PET-MAD-S 1.6, learned from r²SCAN without spin), with D3(BJ) added, relaxed and ranked. The molecules could change their sites, and evenly spaced starts were tried too. The best were also annealed from 450 K with a second learned potential. At each listed coverage DFT took a few steps from the best few of each search, and relaxed the lowest. A lower packing may exist."}, "known_errors": ["This method's transition states missed our check against measurements: r²SCAN+rVV10 put 18 of 19, mostly of small molecules on silicon and metals, lower against the gas than experiments do, and was off by 0.38 eV on average (76% of their mean size, or 3.7 decades in a rate at 250 °C), and rev-vdW-DF2 by 0.30 eV (59%). A second check judged r²SCAN+rVV10's mean errors by pass marks that we fixed beforehand. Its measurements are mostly of small molecules, and its desorptions mostly of weakly bound ones, near 200 K. The 55 free-energy barriers to desorption from metals were 22% off, mostly too high, which passes, but is no better than guessing one value for all (rev-vdW-DF2 was 30% off, mostly too low, and misses). Without Au and Ag r²SCAN+rVV10's error is 32%, which would miss. The 31 on bare oxides and graphite were 18% off, which passes (rev-vdW-DF2 was 29% off, and misses). The 20 prefactors of desorption were 1.5 decades off, mostly too high, which only just passes, but is no better than guessing one value for all. The 16 free-energy barriers to a first reaction on metals were 26% off, mostly too low, which misses (rev-vdW-DF2 was 26% off, mostly too low, and misses). The 14 free-energy barriers to a layer's decomposition on metals were 51% off, mostly too high, which misses, and is no better than guessing one value for all (rev-vdW-DF2 was 50% off, and misses). The worst was four times too high, in a perfect layer that left its fragments no free site, and 3 more layers gave no value. The 10 chances that a precursor reacts at a collision were 4.2 decades off, too high in 8, which misses, and is no better than guessing one value for all (rev-vdW-DF2 was 4.0 decades off, too high in 8, and misses). About half of those references are our estimates from the dose that saturates a face, whereas the calculation is for its best site. The 12 chances that H₂ or CH₄ reacts at a collision with a metal were 1.6 decades off, too high in 12, which passes (rev-vdW-DF2 was 1.0 decades off, too high in 10, and passes). The 43 full layers' densities were 27% off, which misses. On metals the outcome was right for 42 of 43 molecules that react on heating, and 18 of 27 that leave whole, which misses. Another 5 of its slowest cases hadn't ended. No rate was checked for a precursor of Mo, Ru or Hf, on a native oxide, or for any precursor on a layer.", "Of 30 random early layers that were searched again, twice as hard and from another seed, 28 (nine on conductors) were compared in r²SCAN+rVV10, as the other two had since been given another form. The full layer's count changed in 10 (36%), by one molecule in seven and by two in three, so its density is rough. At the same coverage the mean energy of adding moved by 0.05 eV on average (4% of its mean size), either way. The first molecule's moved by over 0.1 eV in five, and by 0.69 eV (32%) at most.", "This is one patch of 1.3 nm² of one glass, whose sites differ from each other and from other patches'.", "Every molecule takes one form, that of the first on the clean face, and counts only if it lies about as close to the face as that. Later reactions, such as further bonds to the face or cross-links, are left out, as are the barriers to adding each molecule. The cell holds a whole number of molecules, so the density comes in steps of 0.79 per nm². A real layer has disorder and gaps that so small a cell can't show.", "Energies are electronic ones, extrapolated to no smearing, with no zero-point, thermal or entropy terms and no spin–orbit coupling. They hold for this slab and coverage, and the slab's size wasn't varied for this case.", "These are calculated steps on ideal slabs, and no forecast of whether or where a film grows, even where the methods agree. A rule that we built on such steps called 22 of 50 published cases of selective deposition rightly (44%), where always saying “no selectivity” gets 25.", "The Ta₂O₅ slab isn't in its lowest form. The values here count from the slab as it was prepared, unless they say otherwise."], "doubts": ["Some of these results are doubtful; see the notes after them."], "coverages": {"about": "An energy of adding is the equation's, for each molecule that was added since the row before, and is negative where that is favourable. Heights are those of each molecule's top atom above the clean face's four highest heavy atoms. The hidden share and the widest opening (a circle's diameter) are of the molecules' van der Waals spheres, seen from straight above. The spacing is the mean distance to the nearest molecule's foot. Charges are Bader's, for each molecule's largest fragment. All but the energies are r²SCAN+rVV10's.", "in_order": [{"molecules": 0, "per_nm2": 0.0, "protons_on_the_face": {"O–H": 6}, "dipole_e_Å": 0.37, "levels_from_the_vacuum_eV": {"highest_filled": -6.64, "lowest_empty": -2.87}}, {"molecules": 1, "per_nm2": 0.8, "energy_of_adding_eV": {"r²SCAN+rVV10": -1.49, "rev-vdW-DF2": -1.39, "optB88-vdW": -1.6, "HSE06-D3(BJ)": -1.55, "ωB97M-V": -1.54}, "bonds_to_the_face": {"N–Ta": {"for_each_molecule": 1.0, "mean_Å": 2.37}}, "heights_Å": [1.9], "spacing_Å": 11.1, "hidden_share": 0.21, "widest_opening_Å": 9.5, "charge_e": 0.11, "protons_on_the_face": {"O–H": 6}, "dipole_e_Å": 0.48, "levels_from_the_vacuum_eV": {"highest_filled": -6.48, "lowest_empty": -2.77}}, {"molecules": 2, "per_nm2": 1.6, "is": "the full layer", "bonds_to_the_face": {"N–Ta": {"for_each_molecule": 1.0, "mean_Å": 2.4}}, "heights_Å": [2.2, 2.9], "spacing_Å": 5.8, "hidden_share": 0.41, "widest_opening_Å": 5.4, "charge_e": 0.09, "protons_on_the_face": {"O–H": 6}, "dipole_e_Å": 0.93, "levels_from_the_vacuum_eV": {"highest_filled": -5.84, "lowest_empty": -2.39}}, {"molecules": 3, "per_nm2": 2.4, "is": "one more than the full layer", "bonds_to_the_face": {"N–Ta": {"for_each_molecule": 1.0, "mean_Å": 2.39}}, "heights_Å": [2.4, 2.4, 3.1], "spacing_Å": 5.0, "hidden_share": 0.56, "widest_opening_Å": 4.5, "charge_e": 0.09, "protons_on_the_face": {"O–H": 6}, "dipole_e_Å": 1.27, "levels_from_the_vacuum_eV": {"highest_filled": -5.38, "lowest_empty": -2.07}}]}, "full_layer": {"criterion": "By our own criterion the layer is full once further molecules would each gain over 0.5 eV less than the first, on average. That is the least limit that we use.", "molecules": 2, "per_nm2": 1.6, "count_by_each_method_among_the_listed_coverages": {"r²SCAN+rVV10": 2, "rev-vdW-DF2": 2, "optB88-vdW": 2, "HSE06-D3(BJ)": 2, "ωB97M-V": 2}}, "values": [{"quantity": "the energy of adding the first molecule", "eV": {"r²SCAN+rVV10": -1.49, "rev-vdW-DF2": -1.39, "optB88-vdW": -1.6, "HSE06-D3(BJ)": -1.55, "ωB97M-V": -1.54}, "agreement": "The slab's 5 methods with dispersion agree on the sign, and span 0.21 eV, or 14% of r²SCAN+rVV10's value."}, {"quantity": "the mean energy of adding a molecule, up to the full layer", "eV": {"r²SCAN+rVV10": -1.4, "rev-vdW-DF2": -1.28, "optB88-vdW": -1.48, "HSE06-D3(BJ)": -1.43, "ωB97M-V": -1.46}, "agreement": "The slab's 5 methods with dispersion agree on the sign, and span 0.20 eV, or 14% of r²SCAN+rVV10's value."}], "desorption": {"about": "Rates are by transition-state theory, from each named method's energies on r²SCAN+rVV10's structures, with a value for each temperature. The spread is the range of the methods' logarithms. rev-vdW-DF2 and optB88-vdW are close kin, so their agreement shows little. Gases are ideal, with their translation, rigid rotation, symmetry number and spin. Calculated vibrations are r²SCAN+rVV10's harmonic ones, of the whole molecule and of the surface's light atoms that it engages. A small imaginary one counts as real, and any under 50 cm⁻¹ is raised to that. Every site is taken to cover 0.2 nm², to match the calculated one, to ignore its neighbours and to trap each molecule that strikes it while it's empty. Desorption follows from that by detailed balance. “At once” marks a constant over kT/h, about 10¹³ s⁻¹, where this theory fails and no spread is given. Tunnelling, other conformers and a weakly bound molecule's free gliding are left out, so the spread isn't the whole error. These are single steps on an ideal face, and not rates of growth. The rates below, of a molecule alone and from the full layer, both take the vibrations of a lone molecule on the clean face.", "celsius": [150, 250, 350, 450], "log10_per_second_alone": {"r²SCAN+rVV10": [0.8, 3.9, 6.0, 7.5], "rev-vdW-DF2": [2.0, 4.9, 6.8, 8.2], "optB88-vdW": [-0.5, 2.9, 5.1, 6.7], "HSE06-D3(BJ)": [0.2, 3.4, 5.6, 7.1], "ωB97M-V": [0.2, 3.4, 5.6, 7.1], "spread": [2.5, 2.0, 1.7, 1.5]}}, "structure": {"about": "The full layer as r²SCAN+rVV10 relaxed it, in Å, without the hydrogens on carbon. The vacuum lies along +z.", "cell_in_the_plane": [[11.13, 0.0], [-0.44, 11.41]], "molecules": ["C 1.02 2.01 18.52; C 0.32 1.47 17.45; C 1.02 1.00 16.36; N 2.36 1.04 16.28; C 3.04 1.52 17.33; C 2.41 2.02 18.46", "C 4.95 6.21 19.28; C 4.48 5.29 18.36; C 5.38 4.61 17.57; N 6.71 4.81 17.65; C 7.17 5.70 18.54; C 6.33 6.42 19.37"], "atoms_of_the_face_that_they_are_bonded_to": "Ta 3.48 0.43 14.23; Ta 8.14 3.81 16.02"}, "notes_on_the_results": {"doubts": ["The layer that we call full hides 41% of the face, not counting the face's own groups, and has an opening 5.4 Å wide. One more molecule can be added, and only our criterion on its energy stops the layer there."]}, "run_times": ["search for a layer's packing with the learned potential PET-MAD and D3(BJ), 5 runs (113 to 157 atoms): 364 to 828 s each on 32 vCPUs (AMD EPYC, Intel Xeon).", "r²SCAN+rVV10 relaxation, with the learned potential PET-MAD choosing the steps, 3 runs (102 to 113 atoms): 34 to 161 s each on 16 vCPUs (AMD EPYC, Intel Xeon).", "r²SCAN+rVV10 single point, with a search for lower electronic states, 7 runs (102 to 146 atoms): 141 to 452 s each on 16 vCPUs (AMD EPYC, Intel Xeon).", "anneals by molecular dynamics, and relaxations with a learned potential, and not DFT, 4 runs (113 to 146 atoms): 33 to 104 s each on one shared H100.", "r²SCAN+rVV10 start of a relaxation, with the learned potential PET-MAD choosing the steps, 20 runs (113 to 146 atoms): 55 to 256 s each on 16 vCPUs (AMD EPYC, Intel Xeon).", "r²SCAN+rVV10 relaxation of a molecule in the DFT code, with the learned potential PET-MAD choosing the steps (11 atoms): 25 s on 8 vCPUs (AMD EPYC).", "r²SCAN+rVV10 single point of a molecule in the DFT code, with a search for lower electronic states (11 atoms): 41 s on 8 vCPUs (AMD EPYC).", "search for a layer's weakest molecule with the learned potential PET-MAD and D3(BJ) (124 atoms): 75 s on 16 vCPUs (AMD EPYC).", "rev-vdW-DF2 single point, with a search for lower electronic states, 4 runs (102 to 135 atoms): 75 to 90 s each on 16 vCPUs (AMD EPYC).", "optB88-vdW single point, with a search for lower electronic states, 4 runs (102 to 135 atoms): 63 to 134 s each on 16 vCPUs (AMD EPYC, Intel Xeon).", "HSE06-D3(BJ) single point, with a search for lower electronic states, 4 runs (102 to 135 atoms): 16 to 23 s each on one H200.", "ωB97M-V single point, with a search for lower electronic states, 4 runs (102 to 135 atoms): 44 to 55 s each on one H200.", "rev-vdW-DF2 single point of a molecule in the DFT code, with a search for lower electronic states (11 atoms): 12 s on 8 vCPUs (AMD EPYC).", "optB88-vdW single point of a molecule in the DFT code, with a search for lower electronic states (11 atoms): 18 s on 8 vCPUs (AMD EPYC).", "HSE06-D3(BJ) single point of a molecule in the DFT code, with a search for lower electronic states (11 atoms): 22 s on 8 vCPUs (AMD EPYC).", "ωB97M-V single point of a molecule in the DFT code, with a search for lower electronic states (11 atoms): 46 s on 8 vCPUs (AMD EPYC)."]}